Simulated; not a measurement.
{"formula": "La2TiO5", "space_group": "Pnma", "property": "core-level shift in X-ray photoemission", "of": {"line": "O 1s", "reference": "IrO₂, in space group 136"}, "method": {"name": "r²SCAN without spin–orbit coupling, with a core electron taken out of one atom in a supercell of 96 atoms, and the valence electrons relaxed (ΔSCF). Our own script subtracts the reference crystal's result", "program": "VASP 6.6.1, with our DFT code and pydefect 0.10.1 for a charged supercell's images", "known_error": "In our tests on 16 lines of oxides with a gap, 11 shifts were 0.4 to 1.5 eV above the measured ones, by 1.1 on average, and the others, which were Ti's and those of the narrow-gap Bi₂O₂Se, were up to 0.8 below them."}, "notes": ["The hole leaves the supercell charged. The screening part includes a correction of +0.42 eV for its periodic images, with the electrons' permittivity of 4.1 to 4.4 that our DFT code gives in r²SCAN.", "Counted from the valence band's top, as the known error's measurements of such crystals are too, a shift tells as much of that top as of the atom's charge. Counted from the Fermi level, as most spectra are, the line would lie higher by up to that top's real distance from the conduction band. The top is r²SCAN's, whose error differs between kinds of state, so a small shift between two crystals with unlike tops may be the functional's.", "The sites of O are numbered as the structure lists them, and a value without a site is the mean over its atoms.", "A positive shift is a higher binding energy than the reference's. The initial-state part is from the level's depth in the ground state, and the screening part is positive where the hole is screened less well than in the reference. Satellites, vibrations and surfaces are left out.", "The level's depth is from the crystal's own cell, and the screening part from two runs of the supercell with the same settings, with the hole and without. There the hole's atom is a species of its own, and the others may have softer PAW files.", "The reference was calculated at its measured structure.", "The remaining notes are on the crystal's structure and ground state.", "In a wide-gap oxide of Ti, V, Nb, Ta, Mo or W, the gap in r²SCAN is typically 0 to 15% below the measured edge of absorption, by our tests."], "structure": {"cell": {"a": 11.038, "b": 3.929, "c": 11.431}, "sites": [["La", "4c", 0.096, 0.25, 0.2157], ["La", "4c", 0.1364, 0.25, 0.5608], ["Ti", "4c", 0.1935, 0.25, 0.8722], ["O", "4c", 0.0385, 0.25, 0.8299], ["O", "4c", 0.2264, 0.25, 0.0337], ["O", "4c", 0.2618, 0.25, 0.3758], ["O", "4c", 0.2811, 0.25, 0.7298], ["O", "4c", 0.4915, 0.25, 0.102]], "relaxed_in": "r²SCAN", "starting_structure": "a measured one from the Crystallography Open Database"}, "values": {"binding_energy_from_the_valence_band_top_eV": 527.6, "binding_energy_shift_eV": -2.4, "initial_state_part_eV": -3.7, "screening_part_eV": 1.3, "binding_energy_from_the_valence_band_top_by_site_eV": {"O1": 528.09, "O2": 527.56, "O3": 527.58, "O4": 527.74, "O5": 527.04}, "binding_energy_shift_by_site_eV": {"O1": -1.91, "O2": -2.44, "O3": -2.42, "O4": -2.26, "O5": -2.96}, "initial_state_part_by_site_eV": {"O1": -3.23, "O2": -3.75, "O3": -3.67, "O4": -3.63, "O5": -4.23}, "screening_part_by_site_eV": {"O1": 1.32, "O2": 1.31, "O3": 1.25, "O4": 1.37, "O5": 1.27}, "counted_from": "the valence band's top", "reference_counted_from": "the Fermi level"}, "ground_state": {"method": "r²SCAN", "program": "our DFT code", "energy_above_hull_meV_per_atom": 0, "magnetic_order": "none"}, "run_times": {"this_property": ["Our DFT code, r²SCAN DFPT permittivity and Born charges with their ground state (32 atoms, 20 k-points, further k-points of its own for the field's response): 28 s on 16 vCPUs (AMD EPYC).", "pydefect, image-charge correction: 2 s on 4 vCPUs (Intel Xeon).", "Its runs, timed or not, include those on its reference."]}}